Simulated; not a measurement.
{"formula": "Fe5Co6Al", "space_group": "Immm", "property": "surface energy and work function", "of": {"face": "(0 1 1)", "terminations": ["half a plane of Fe, with Co at 0.41 Å and Al at 0.85 Å beneath it as cut", "half a plane of Fe, with Co at 0.47 Å, Fe at 0.86 Å and Co at 1.32 Å beneath it as cut"]}, "method": {"name": "r²SCAN on a slab", "program": "dft", "known_error": "In our r²SCAN tests on four faces of Fe and Ni, work functions were 0.25 to 1.0 eV too low, and Fe's mean surface energy matched measurement; other magnets' are untested."}, "notes": ["The slab was started in the crystal's magnetic order, and no other was tried at the face.", "The surface stress is rough: in our test on one face of a metal, it went from 0.8 to 1.9 N/m with the mesh and the thickness.", "The moments are sizes, for each element's outermost atoms, however deep those lie. Each is within a sphere whose radius is about 0.4 of its atom's shortest bond, so a change in that bond at the face changes the value by that alone.", "The cut leaves half of one plane on each side, and a face that ends in a whole plane can have very different values.", "The cut breaks 33.6 Fe–Co (2.44 to 2.47 Å), 15.0 Co–Co (2.80 to 2.88 Å), 11.2 Co–Al (2.48 to 2.49 Å), 11.2 Fe–Fe (2.84 to 2.85 Å) and 7.5 Fe–Al (2.82 to 2.84 Å) bonds per nm², for the two new faces together.", "The slab's two sides differ, so its energy and stress are their means, and any pair of numbers is in the order of the terminations.", "The slab is bare and stoichiometric. A learned potential (PET-OMat) chose its cut and starting positions, from which r²SCAN relaxed it, with its middle held. A reconstruction may have been missed, and no other thickness was tried.", "The remaining notes are on the crystal's structure and ground state.", "r²SCAN puts the magnetic metals Cr, Fe and Co too low in energy beside many of their compounds, so one that has been made can seem unstable, most of all where that element is among its competing phases.", "r²SCAN can give a metal moments that are too large, or that the real one lacks, and can choose the wrong order."], "structure": {"cell": {"a": 4.015, "b": 5.678, "c": 12.056}, "sites": [["Fe", "2a", 0, 0, 0], ["Fe", "4i", 0, 0, 0.3353], ["Fe", "4j", 0.5, 0, 0.1671], ["Co", "4h", 0, 0.2561, 0.5], ["Co", "8l", 0, 0.2468, 0.169], ["Al", "2d", 0.5, 0, 0.5]], "relaxed_in": "r²SCAN", "starting_structure": "a calculated one from the Alexandria database", "slab": {"atoms": 48, "thickness_A": 10.3, "surface_cell": {"a": 6.96, "b": 8.03, "gamma": 106.8}}}, "values": {"mean_surface_energy_J_per_m2": 2.92, "work_function_eV": [4.17, 4.04], "mean_tensile_surface_stress_averaged_over_directions_N_per_m": 2.8, "outer_atoms_move_out_from_slab_middle_A": [{"Fe": -0.15}, {"Fe": -0.12}], "moment_within_spheres_of_topmost_atoms_μB": [{"Fe": 3.1, "Co": 1.99}, {"Fe": 3.17, "Co": 2.04}], "their_moment_within_spheres_in_the_crystal_μB": [{"Fe": 3.06, "Co": 1.84}, {"Fe": 3.06, "Co": 1.74}]}, "ground_state": {"method": "r²SCAN", "program": "dft", "energy_above_hull_meV_per_atom": 1, "magnetic_order": "ferromagnetic"}, "notes_on_the_results": {"notes": ["Another cut of this face gives 2.89 J/m², as the mean of its two sides.", "Another cut of this face gives 2.89 J/m²."]}, "run_times": {"this_property": ["The learned potential PET-OMat, first guess at the structure, which DFT may not use (12 atoms): 11 s on 4 vCPUs (AMD EPYC).", "The learned potential PET-OMat, screening and relaxations of candidate slabs, 3 runs (at most 96 atoms): from 22 s (1 face) to 2.6 min (14 faces) on 16 vCPUs (Intel Xeon), summing to 3.6 min.", "r²SCAN relaxation in a fixed cell, 4 runs (spin-polarised, cell with vacuum): from 1.9 min (72 atoms, 21 k-points, 4 steps) to 18 min (48 atoms, 30 k-points, 5 steps) on 16 vCPUs, summing to 26 min.", "r²SCAN relaxation in a fixed cell (24 atoms, 63 k-points, spin-polarised, cell with vacuum, 5 steps): 2.6 min on 4 vCPUs (Intel Xeon 6975P-C).", "r²SCAN single point, 8 runs (spin-polarised): from 2.1 min (12 atoms, 1,456 k-points) to 7.6 min (48 atoms, 56 k-points, cell with vacuum) on 16 vCPUs, summing to 32 min.", "r²SCAN single point (24 atoms, 140 k-points, spin-polarised, cell with vacuum): 6 s on one H100 GPU.", "r²SCAN single point (12 atoms, 1,540 k-points, spin-polarised): 13 min on 4 vCPUs (Intel Xeon Platinum 8259CL).", "Together these used 17 vCPU-hours and 6 s of an H100.", "These runs were for 5 cuts of its faces together."]}}